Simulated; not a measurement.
{"formula": "CrCoRh2", "space_group": "Pmmm", "property": "Bader charges", "method": {"name": "r²SCAN, with Bader's analysis of the density", "program": "our DFT code", "known_error": "In our tests on over 100 crystals, our DFT code's and VASP's mean charges of an element differed by 0.01 e in the median, and by about 0.3 e at most, in perchlorates, where our DFT code's match a calculation with all the electrons."}, "notes": ["A Bader charge is not an oxidation state: in a salt it's usually smaller, and in an alloy it also counts how the atoms share the space.", "Our own script averages the atoms' charges, and gives any maximum of the density on a bond between two like atoms of a non-metal or metalloid to those atoms.", "Electrons between the atoms, as in an electride, count as an atom's unless the density has a maximum there.", "The remaining notes are on the crystal's structure and ground state.", "r²SCAN puts the magnetic metals Cr, Fe and Co too low in energy beside many of their compounds, so one that has been made can seem unstable, most of all where that element is among its competing phases.", "r²SCAN can give a metal moments that are too large, or that the real one lacks, and can choose the wrong order."], "values": {"mean_charges_e": {"Cr": 0.9, "Co": 0.33, "Rh": -0.62}, "mean_basin_volumes_Å3": {"Cr": 9.9, "Co": 10.7, "Rh": 15.9}}, "structure": {"cell": {"a": 2.735, "b": 3.533, "c": 5.423}, "sites": [["Cr", "1a", 0, 0, 0], ["Co", "1c", 0, 0, 0.5], ["Rh", "2t", 0.5, 0.5, 0.2523]], "relaxed_in": "r²SCAN", "starting_structure": "a calculated one from the Alexandria database"}, "ground_state": {"method": "r²SCAN", "program": "our DFT code", "energy_above_hull_meV_per_atom": 62, "magnetic_order": "antiferromagnetic"}, "run_times": {"this_property": ["Our DFT code, r²SCAN single point with Bader charges (8 atoms, 810 k-points, spin-polarised): 28 s on 16 vCPUs (Intel Xeon)."]}}